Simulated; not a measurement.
{"formula": "Na2PmErTe4", "space_group": "P2/m", "property": "effective masses", "method": {"name": "r²SCAN+rVV10 without spin–orbit coupling or phonons, as the bare bands' conductivity masses, averaged over each edge's carriers at 300 K", "program": "Our DFT code and BoltzTraP2 26.3.1", "known_error": "We have no test with 4f electrons in the core, and in our tests against HSE06 with spin–orbit coupling, r²SCAN's mean masses were 8% off for the electrons of 12 semiconductors and 13% off for the holes of nine, which were mostly too light."}, "notes": ["A carrier's mass is the harmonic mean over directions.", "The distance to the next band is the least at one k-point, among the states within 0.1 eV of the edge.", "Spin–orbit coupling on its heavy atoms can change the masses markedly.", "Real 4f levels, which are left out, can lie within the gap, and then take the place of a band edge.", "Coordinates of k are in the reciprocal axes of the conventional cell.", "The remaining notes are on the crystal's structure and ground state.", "Pm and Er are calculated as trivalent, with their 4f electrons held in the core, so those moments and levels are left out. Their PAW files are pslibrary's, regenerated with an added f projector that was set by agreement with VASP.", "The gap in r²SCAN+rVV10 is typically 20 to 30% too narrow, by our tests.", "With spin–orbit coupling a gap in r²SCAN+rVV10 is usually too narrow, so it needn't be nearer the real one than the gap without.", "The ground state's values with spin–orbit coupling are our DFT code's without it, plus the changes that VASP finds in r²SCAN, since our DFT code can't add it with our PAW files that hold 4f electrons in the core."], "caution": "The crystal's structure or ground state is in some doubt; see the notes after the results.", "structure": {"cell": {"a": 7.662, "b": 4.424, "c": 7.855, "beta": 108.96}, "sites": [["Na", "1a", 0, 0, 0], ["Na", "1e", 0.5, 0.5, 0], ["Pm", "1f", 0, 0.5, 0.5], ["Er", "1g", 0.5, 0, 0.5], ["Te", "2m", 0.2537, 0, 0.7393], ["Te", "2n", 0.2622, 0.5, 0.2649]], "relaxed_in": "r²SCAN+rVV10", "starting_structure": "a calculated one from the Alexandria database"}, "values": {"electron_mass_mₑ": 0.47, "electron_masses_by_direction_mₑ": {"along b": 0.39, "at 9° from a": 0.44, "at 9° from the normal to the ab plane": 0.67}, "electron_density_of_states_mass_mₑ": 1.0, "effective_density_of_conduction_states_at_300_K_per_cm3": 2.5e+19, "conduction_bottom_at": "zone-boundary point k = (0.5, 0.5, −0.5)", "distance_to_the_next_conduction_band_eV": 0.02, "hole_mass_mₑ": 0.54, "hole_masses_by_direction_mₑ": {"along a": 0.38, "along b": 0.4, "normal to the ab plane": 2.2}, "hole_density_of_states_mass_mₑ": 0.97, "effective_density_of_valence_states_at_300_K_per_cm3": 2.4e+19, "valence_top_at": "Γ", "distance_to_the_next_valence_band_eV": 0.0}, "ground_state": {"method": "r²SCAN+rVV10", "program": "our DFT code", "energy_above_hull_meV_per_atom": 4, "magnetic_order_without_4f_moments": "none"}, "notes_on_the_results": {"notes": ["The conduction band comes within 0.02 eV of its bottom at Γ too.", "The remaining notes are on the crystal's structure and ground state.", "The ground state's band edges weren't searched for again with spin–orbit coupling, so its gap with that may be too wide."]}, "run_times": {"this_property": ["Our DFT code, r²SCAN+rVV10 single point with band energies, 5 runs (8 atoms, 36 k-points): from 7 s (bands at 72 k-points) to 32 s (bands at 320 k-points) on 16 vCPUs (Intel Xeon), summing to 71 s.", "BoltzTraP2, band interpolation and Boltzmann transport (8 atoms, 5 bands, 578 irreducible k-points): 4 s on 4 vCPUs (AMD EPYC).", "Together these used 19 vCPU-minutes."]}}